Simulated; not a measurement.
{"formula": "HoZn3", "space_group": "Pnma", "property": "orbital make-up of the electronic states", "method": {"name": "r²SCAN, with Löwdin's projections of the states", "program": "our DFT code", "known_error": "In our tests on 61 crystals, our DFT code and VASP agreed within 0.05 eV on a centre and 1 point on a share nine times in ten, but another choice of orbitals often changes a share by 10 to 60% of itself, and typically moves a centre by 0.1 eV, or by 0.3 for an early metal's d and 0.7 for a metal's p."}, "notes": ["Our DFT code projects the states on free atoms' orbitals, made orthogonal by Löwdin's method, and our own script averages over energy, so counts and shares are approximate.", "A shell's centre is the mean energy of the middle 80% of its filled states, over all its element's atoms, and its marks are the means around their 10% and 90% points. Its count includes its share of the bonds, so a formally empty shell has one too.", "In our tests against measurement (in arXiv:1505.05245 and arXiv:2007.11150), r²SCAN put the d states of Zn and Cd 1.6 to 3.2 eV too high.", "Energies are from the Fermi level, and states are counted down to −17 eV. A shell may have gaps between its marks, so its centre is a mean and needn't be a level. Weight in a distant band can pull a mark far out, and the centre too.", "Densities of states are of both spins, and are converged to about 5%, except beside narrow peaks and in dips. Those at the Fermi level are averaged over about 0.1 eV, so beside a steep edge they take in its tail.", "The d shell of Ho is wide enough to take in part of the neighbours' states, so its weight in the filled states and at the Fermi level can be too high.", "The remaining notes are on the crystal's structure and ground state.", "Ho is calculated as trivalent, with its 4f electrons held in the core, so their moment and levels are left out. Its PAW file is pslibrary's, regenerated with an added f projector that was set by agreement with VASP."], "caution": "Some of these results are doubtful; see the notes after them.", "structure": {"cell": {"a": 6.62, "b": 4.308, "c": 9.925}, "sites": [["Ho", "4c", 0.2198, 0.25, 0.1615], ["Zn", "4c", 0.0831, 0.25, 0.8534], ["Zn", "4c", 0.2795, 0.25, 0.4563], ["Zn", "4c", 0.4624, 0.25, 0.895]], "relaxed_in": "r²SCAN", "starting_structure": "a measured one from the Crystallography Open Database"}, "values": {"filled_shells": {"Ho 5d": {"electrons_per_atom": 2.9, "centre_eV": -2.07, "lower_mark_eV": -6.2, "upper_mark_eV": -0.3}, "Zn 3d": {"electrons_per_atom": 9.9, "centre_eV": -7.34, "lower_mark_eV": -7.8, "upper_mark_eV": -6.8}}, "states_at_the_fermi_level_per_eV_per_atom": 0.41, "mean_states_per_eV_per_atom_in_ranges_from_the_fermi_level": {"−1.5 to 0 eV": 0.52, "−0.3 to 0 eV": 0.51, "0 to 0.3 eV": 0.32, "0 to 1.5 eV": 0.33}, "shares_at_the_fermi_level_percent": {"Ho 5d": 58, "Zn 3d": 2, "the rest": 40}, "states_at_the_fermi_level_per_eV_per_atom_of_its_element": {"Ho 5d": 0.95, "Zn 3d": 0.01}}, "ground_state": {"method": "r²SCAN", "program": "our DFT code", "energy_above_hull_meV_per_atom": 0, "magnetic_order_without_4f_moments": "none"}, "notes_on_the_results": {"notes": ["Within 1.5 eV of the Fermi level the density of states, per eV and atom and averaged over about 0.1 eV, is highest (0.64) at −0.65 eV. It stays above half of that from −1.53 to +0.13 eV, which reaches beyond those 1.5 eV. Within 1.5 eV of the Fermi level it is lowest (0.24) at +0.55 eV.", "The rest of the states lies in shells that aren't named, such as most elements' outer s, or in no orbital, as between the atoms. At the Fermi level it is so large that the named shells are a poor description. Most metals' empty p shells aren't projected on, so their neighbours' counts and shares take in part of that weight.", "The remaining notes are on the crystal's structure and ground state.", "Only estimates put some other structures of this formula higher, so one may still be lower. They rest partly on a stored DFT result in VASP's r²SCAN, shifted by a fit to the scale of our DFT code's r²SCAN, and partly on a structure that a learned potential relaxed, and DFT didn't."]}, "run_times": {"this_property": ["Our DFT code, r²SCAN single point with density of states (16 atoms, 192 k-points, 1,050-point k-mesh for the density of states): 52 s on 16 vCPUs (AMD EPYC)."]}}